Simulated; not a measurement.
{"formula": "NdPt5", "space_group": "P6/mmm", "property": "phonon-limited electrical resistivity", "method": {"name": "Harmonic phonons and their coupling to the electrons by linear response in r²SCAN, without spin–orbit coupling, and then the Boltzmann equation, whose result our own script scales to the converged plasma energy", "program": "our DFT code", "known_error": "In our tests it gave 0.35 to 1.6 times the measured resistivities of 37 compounds, and typically 0.85 times, but no crystal in those tests has 4f moments."}, "notes": ["The mesh of phonons stands for a supercell 13 Å wide. The electrons' smearing of 0.4 eV, with which the phonons were calculated, can hide a weak charge-density wave. For the sums over the Fermi surface, the phonons and their coupling were interpolated onto a much denser mesh.", "The resistivity that is given without an axis is the inverse of the conductivity's mean over directions, the mean free path is a mean too, and the plasma energy a root mean square.", "The 4f moments of Nd, which would scatter the carriers too, are left out. Spin–orbit coupling is left out, which may matter with Pt.", "In our tests on 20 superconductors, λ in r²SCAN was typically 1.5 times the value inferred from experiment.", "The remaining notes are on the crystal's structure and ground state.", "Nd is calculated as trivalent, with its 4f electrons held in the core, so their moment and levels are left out. Its PAW file is pslibrary's, regenerated with an added f projector that was set by agreement with VASP.", "The ground state's values with spin–orbit coupling are our DFT code's without it, plus the changes that VASP finds in r²SCAN, since our DFT code can't add it with our PAW files that hold 4f electrons in the core."], "caution": "Some of these results are doubtful; see the notes after them.", "values": {"resistivity_300K_microohm_cm": 22, "resistivity_by_axis_300K_microohm_cm": {"a": 30, "c": 15}, "resistivity_rise_300K_percent_per_K": 0.34, "resistivity_77K_microohm_cm": 4.8, "resistivity_of_8nm_wire_along_best_of_three_axes_300K_microohm_cm": 20, "current_weighted_mean_free_path_300K_nm": 4.7, "drude_lifetime_300K_fs": 8.0, "electronic_thermal_conductivity_by_wiedemann_franz_300K_W_per_m_K": 33, "plasma_energy_eV": 5.2, "plasma_energy_by_axis_eV": {"a": 4.6, "c": 6.3}, "root_mean_square_fermi_speed_1e6_m_per_s": 0.55, "states_of_both_spins_at_fermi_level_per_eV_per_atom": 0.64, "electron_phonon_coupling_lambda": 0.51, "transport_electron_phonon_coupling": 0.53, "phonon_energy_below_which_half_of_the_transport_coupling_lies_meV": 8.7, "phonon_energy_below_which_half_of_the_resistivity_at_77K_lies_meV": 8.3}, "structure": {"cell": {"a": 5.375, "c": 4.415}, "sites": [["Nd", "1a", 0, 0, 0], ["Pt", "2c", "1/3", "2/3", 0], ["Pt", "3g", 0.5, 0, 0.5]], "relaxed_in": "r²SCAN", "starting_structure": "a measured one from the Crystallography Open Database"}, "ground_state": {"method": "r²SCAN", "program": "our DFT code", "energy_above_hull_meV_per_atom": 0, "magnetic_order_without_4f_moments": "none"}, "notes_on_the_results": {"notes": ["In μΩ cm, the resistivity is 1207 times the transport coupling, λ_tr, over the square of the plasma energy in eV, times 0.98 for how fully 300 K excites the phonons, and times 0.97 for the rest: the current favours the states that scatter least, and the bands change within kT of the Fermi level. The rise with temperature and the value at 77 K are by Ziman's formula, which at 77 K lay 10 to 80% above the full Boltzmann equation in our tests.", "The wire is a square one along c, the best of three directions at right angles, whose walls scatter every electron diffusely. Wires in other directions may differ: in our two tests on cubic metals, they gave up to 7% more in NiAl, and about twice as much in ReO₃.", "The mean free path isn't scaled to the converged plasma energy, and its convergence with the mesh for the Fermi surface wasn't checked. With an eighth of the points on the mesh for the Fermi surface, the resistivity comes out 1% lower, and changes by up to 2% along single directions, and the wire's differs by 2%. The full mesh's density of states is within 3% of the converged one. The phonons' own mesh wasn't refined. The phonons were calculated directly at none of the wavevectors that would double the primitive cell, so an instability there could be missed."]}, "run_times": {"this_property": ["Our DFT code, r²SCAN single point, 2 runs (6 atoms): 5 s (5×5×5 k-mesh) and 10 s (891 k-points) on 4 vCPUs (AMD EPYC).", "Our DFT code, r²SCAN relaxation (6 atoms, 441 k-points, 2 steps): 9 s on 4 vCPUs (AMD EPYC).", "Our DFT code, r²SCAN DFPT electron–phonon coupling with its ground state, Boltzmann resistivity and Eliashberg equations (6 atoms, 9×9×9 k-mesh, 3×3×3 q-mesh, 20×20×20 fine k- and q-mesh): 6.6 min on 60 vCPUs (Intel Xeon).", "Together these used 6.7 vCPU-hours."]}}